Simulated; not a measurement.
{"formula": "C26H24Cd2N6O14", "space_group": "P-1", "property": "relaxed structure and formation energy", "method": {"name": "r²SCAN+rVV10", "program": "dft", "known_error": "On molecular and organic crystals with hydrogen in our tests, none with a Hubbard U, it put 14 formation energies 0.1 eV per atom below their measured enthalpies, and made volumes 5% too small, on average. Its competing phases and elements may have used any of our builds. Put on one zero, their energies agreed within 0.13 meV per atom in nine of ten, but about one magnetic run in fifty ended in another state."}, "notes": ["The hull is built from a list of measured and predicted phases of these elements, in the same method. Most of those were relaxed by a learned potential and then loosely by DFT, which in a few left the potential's cell as it was.", "The formation energy leaves out zero-point energy, which matters with so much hydrogen.", "An organic compound can lie far above the hull and still keep, since its bonds change only over high barriers.", "The groups are judged by their atoms' distances, and leave out bonds to metals.", "A label such as N1 counts that element's sites, in the structure's order.", "The formation energy is relative to N₂ molecules, H₂ molecules, hcp Cd, graphite and O₂ molecules.", "Our list of phases has no other structure of this formula, so none was compared.", "The gap in r²SCAN+rVV10 is typically 20 to 30% too narrow, by our tests."], "values": {"formation_energy_eV_per_atom": -0.379, "energy_above_hull_meV_per_atom": 271, "cohesive_energy_eV_per_atom": 4.93, "band_gap_eV": 2.27, "gap_is_direct": false, "least_direct_gap_eV": 2.3, "density_g_per_cm3": 1.92, "volume_Å3_per_atom": 10.43, "magnetic_order": "none", "covalent_groups_of_non_metals_per_formula_unit": {"C10H14N4": 1, "C8H3NO6": 2, "H2O": 2}, "dimensions_of_bonding": 2, "is_polar": false, "nearest_neighbours_Å": {"H–O": 0.97, "H–C": 1.08, "N–O": 1.22, "C–O": 1.25, "N–C": 1.33, "C–C": 1.37, "N–Cd": 2.23}, "neighbours": {"N1": "2 C at 1.33 and 1.38 Å (107° apart) and 1 Cd at 2.23 Å", "N2": "3 C (1 at 1.34, 1 at 1.37 and 1 at 1.46 Å)", "N3": "2 O at 1.22 and 1.23 Å (124° apart) and 1 C at 1.47 Å", "H1, H2, H3, H4, H5, H6, H7, H8, H9 and H11": "1 C at 1.08 to 1.10 Å", "H10": "1 O at 0.98 Å, facing 1 O at 1.72 Å (O–H···O 165°)", "H12": "1 O at 0.97 Å, facing 1 O at 1.90 Å (O–H···O 148°)", "Cd": "1 N at 2.23 Å and 6 O at 2.31 to 2.69 Å", "C1 and C10": "3 C at 1.39 to 1.50 Å", "C2": "2 C at 1.39 Å and 1 N at 1.47 Å", "C3 and C12": "2 O at 1.25 to 1.28 Å (122 to 123° apart) and 1 C at 1.49 to 1.50 Å", "C4 and C5": "1 H at 1.08 Å, 1 C at 1.37 Å and 1 N at 1.37 to 1.38 Å (C–C–N 106 to 109°)", "C6": "1 H at 1.08 Å and 2 N at 1.33 and 1.34 Å (N–C–N 110°)", "C7, C8 and C9": "1 H at 1.08 Å and 2 C at 1.39 Å (C–C–C 118 to 121°)", "C11": "2 H at 1.09 Å (108° apart), 1 N at 1.46 Å and 1 C at 1.52 Å (N–C–C 112°)", "C13": "2 H at 1.09 and 1.10 Å (107° apart) and 2 C at 1.52 Å (C–C–C 113°)", "O1": "1 C at 1.26 Å and 2 Cd at 2.41 and 2.69 Å", "O2 and O4": "1 N at 1.22 to 1.23 Å", "O3, O6 and O7": "1 C at 1.25 to 1.28 Å and 1 Cd at 2.31 to 2.47 Å (C–O–Cd 88 to 102°)", "O5": "2 H at 0.97 and 0.98 Å (101° apart) and 1 Cd at 2.37 Å"}, "shortest_distances_of_other_pairs_Å": {"Cd–C": 2.73}, "lowest_mixture_of_other_formulas": [{"formula": "C", "share_of_atoms": 0.299}, {"formula": "(NH4)2CO3·H2O", "space_group": "Pnma", "share_of_atoms": 0.295, "formation_energy_eV_per_atom": -0.855, "structure_is_from": "OQMD"}, {"formula": "NH4CH2O2N", "space_group": "Ibam", "share_of_atoms": 0.267, "formation_energy_eV_per_atom": -0.731, "structure_is_from": "the Materials Project"}, {"formula": "CdCO3", "space_group": "R-3c", "share_of_atoms": 0.104, "formation_energy_eV_per_atom": -1.547, "structure_is_from": "the Materials Project"}, {"formula": "Cd(OH)2", "space_group": "Cm", "share_of_atoms": 0.035, "formation_energy_eV_per_atom": -1.19, "structure_is_from": "the Materials Project"}], "energy_above_that_mixture_meV_per_atom": 271}, "structure": {"cell": {"a": 8.387, "b": 9.712, "c": 10.423, "alpha": 94.1, "beta": 103.42, "gamma": 112.46}, "sites": [["N", "2i", 0.0488, 0.0719, 0.2498], ["N", "2i", 0.1863, 0.017, 0.9267], ["N", "2i", 0.1725, 0.4759, 0.8483], ["H", "2i", 0.1011, 0.8385, 0.0383], ["H", "2i", 0.1716, 0.1401, 0.7656], ["H", "2i", 0.1811, 0.6869, 0.2454], ["H", "2i", 0.1954, 0.2764, 0.1856], ["H", "2i", 0.2565, 0.7049, 0.715], ["H", "2i", 0.2761, 0.4236, 0.5431], ["H", "2i", 0.354, 0.1071, 0.119], ["H", "2i", 0.3823, 0.2334, 1.0035], ["H", "2i", 0.3628, 0.8367, 0.9422], ["H", "2i", 0.421, 0.911, 0.3437], ["H", "2i", 0.4815, 0.9064, 0.1124], ["H", "2i", 0.4685, 0.9208, 0.6411], ["Cd", "2i", 0.2341, 0.0799, 0.4442], ["C", "2i", 0.0046, 0.3402, 0.4169], ["C", "2i", 0.0472, 0.5068, 0.7432], ["C", "2i", 0.0594, 0.7985, 0.5227], ["C", "2i", 0.0711, 0.8811, 0.9473], ["C", "2i", 0.0749, 0.1733, 0.163], ["C", "2i", 0.1103, 0.0413, 0.8073], ["C", "2i", 0.1145, 0.6317, 0.6837], ["C", "2i", 0.1335, 0.5914, 0.2949], ["C", "2i", 0.1847, 0.4414, 0.4608], ["C", "2i", 0.2496, 0.5671, 0.4007], ["C", "2i", 0.3611, 0.118, 0.0168], ["C", "2i", 0.4406, 0.6797, 0.4556], ["C", "2i", 0.4889, 0.9204, 0.0103], ["O", "2i", 0.0555, 0.1659, 0.5516], ["O", "2i", 0.1096, 0.3723, 0.9076], ["O", "2i", 0.2267, 0.8772, 0.5492], ["O", "2i", 0.3332, 0.5542, 0.8707], ["O", "2i", 0.4073, 0.0048, 0.3269], ["O", "2i", 0.4704, 0.3233, 0.4313], ["O", "2i", 0.5041, 0.7788, 0.3855]], "relaxed_in": "r²SCAN+rVV10", "before_relaxation": {"source": "a measured one from the Crystallography Open Database", "space_group": "P-1", "cell": {"a": 8.411, "b": 10.05, "c": 10.664, "alpha": 91.27, "beta": 103.99, "gamma": 113.77}, "sites": [["N", "2i", 0.053, 0.0759, 0.2535], ["N", "2i", 0.1782, 0.0081, 0.9218], ["N", "2i", 0.178, 0.4816, 0.8436], ["H", "2i", 0.0742, 0.8275, 0.0175], ["H", "2i", 0.1622, 0.1188, 0.7643], ["H", "2i", 0.1692, 0.6792, 0.2575], ["H", "2i", 0.1865, 0.2672, 0.1815], ["H", "2i", 0.2364, 0.7049, 0.7117], ["H", "2i", 0.2688, 0.4274, 0.5317], ["H", "2i", 0.3487, 0.0944, 0.1021], ["H", "2i", 0.376, 0.2096, 0.9991], ["H", "2i", 0.3763, 0.8503, 0.9555], ["H", "2i", 0.42, 0.896, 0.327], ["H", "2i", 0.489, 0.9129, 0.1043], ["H", "2i", 0.494, 0.93, 0.639], ["Cd", "2i", 0.2367, 0.0817, 0.4445], ["C", "2i", 0.0084, 0.3391, 0.4176], ["C", "2i", 0.0492, 0.5095, 0.7391], ["C", "2i", 0.0516, 0.8004, 0.5225], ["C", "2i", 0.0599, 0.8749, 0.9422], ["C", "2i", 0.0831, 0.1765, 0.1674], ["C", "2i", 0.1065, 0.0339, 0.8027], ["C", "2i", 0.1133, 0.6365, 0.6828], ["C", "2i", 0.1291, 0.5944, 0.2998], ["C", "2i", 0.1873, 0.4433, 0.4614], ["C", "2i", 0.2474, 0.5698, 0.4032], ["C", "2i", 0.3531, 0.1067, 0.011], ["C", "2i", 0.4383, 0.6849, 0.4567], ["C", "2i", 0.492, 0.9241, 0.0127], ["O", "2i", 0.0667, 0.1658, 0.5487], ["O", "2i", 0.122, 0.3693, 0.8932], ["O", "2i", 0.2184, 0.8795, 0.5449], ["O", "2i", 0.3347, 0.5711, 0.8744], ["O", "2i", 0.4093, 0.013, 0.33], ["O", "2i", 0.4711, 0.3211, 0.4337], ["O", "2i", 0.4988, 0.7874, 0.3895]]}}, "measured": ["Measured at 173 K: a = 8.411 Å, b = 10.050 Å, c = 10.664 Å, α = 91.27°, β = 103.99° and γ = 113.77° (Li et al., Crystal Growth & Design, 2005; COD 4505166). The relaxed volume is 5.3% smaller. In the measured cell, the relaxed fractional coordinates put every atom within 0.26 Å of its measured place."], "notes_on_the_results": {"notes": ["DFT reaches this structure both by itself and after a learned potential has taken the relaxation's first steps. No distortion of lower symmetry was looked for, except any that an order of spins or orbitals brings, so the crystal may be unstable against one.", "Its volume ends 5% smaller than in the measured structure from which it began. The calculation leaves out thermal and zero-point expansion.", "Through its 6 O, Cd shares an edge with 1 Cd. That count leaves out N and C.", "The strongest bonds, judged by their lengths, form layers, and the shortest contact between those is H–O at 1.72 Å. Between atoms other than H it is O–O at 2.68 Å.", "No moments survive from a start with parallel spins.", "The band gap is indirect, from the zone-boundary point k = (0, 0.5, 0) to the zone-boundary point k = (0.5, 0, −0.5). The least direct gap lies at the zone-boundary point k = (0, 0.5, 0). Here k is in the reciprocal axes of the conventional cell."]}, "run_times": {"relaxation_and_ground_state": ["The learned potential PET-MAD, first guess at the structure, which DFT may not use (72 atoms): 60 s on 4 vCPUs (AMD EPYC).", "r²SCAN+rVV10 single point, 2 runs (72 atoms, 12 k-points, spin-polarised): 14 to 25 s each on 16 vCPUs (AMD EPYC).", "r²SCAN+rVV10 relaxation, 4 runs (72 atoms): from 19 s (18 k-points, 2 steps) to 60 s (12 k-points, 17 steps) on 16 vCPUs (AMD EPYC), summing to 2.6 min.", "r²SCAN+rVV10 single point with band energies, 2 runs (72 atoms, 18 k-points): 29 s (bands at 44 k-points) and 35 s (bands at 70 k-points) on 16 vCPUs (AMD EPYC).", "Together these used 73 vCPU-minutes."]}}